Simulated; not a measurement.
{"material": "amorphous SiO₂/largely crystalline HfO₂ with an oxide layer of 75% Te and 25% La", "family": "dipole layers between amorphous silica and largely crystalline hafnia", "design": {"dopant": "Te", "codopant": "La", "share": 25}, "added_cations_1e14_per_cm2": {"La": 1.81, "Te": 5.44}, "method": "Learned potentials made this structure. NEP89 quenched the two films, and PET-MAD relaxed them, and then, with every mass set to 25 u, melted the middle of the stack at 5000 K, held it at 3200 K for 4.5 ps, cooled it to 1400 K in 9 ps and then to 100 K, and relaxed it. r²SCAN at 500 eV (PAW, Γ point, dipole correction) then relaxed it for up to 12 steps, towards 0.12 eV/Å. Atoms tagged 0 stayed where the potentials put them, and those tagged 2 moved as one body. The undoped stacks' and crystalline oxides' values were calculated beforehand in the DFT code, with the same PAW files. A threshold shift is the vacuum step of a blank, which is the same stack with a layer of HfO₂, less this stack's.", "check_against_measurements": "This method missed its check: for six elements, differences between mean shifts were 0.32 V off, where 0.25 was allowed and predicting no change gives 0.44. That supports a large change's direction, and not its size. The other quantities are unchecked. No measured shift was compared for Te.", "limits": "There is no silicon channel, gate metal or fixed charge, and the layer was put at the interface by hand. The potentials have no explicit long-range electrostatics. PET-MAD's energies favour large dipoles more than r²SCAN's do, so it probably exaggerates differences between layers. The slab's free faces can set its gap. The melt's height is fixed by an assumed volume for each oxide, which the added thickness mostly repeats.", "note": "This is one small glass. Its step scatters from glass to glass by 0.6 to 1.2 V, depending on the layer, so only the mean of many is a prediction. A state's shares are as the DFT code divides it among the atoms, and another division would give other shares.", "zero_of_the_shifts": "The blank only adds HfO₂ to HfO₂, which should shift nothing, yet its vacuum step lies 0.26 ± 0.05 V from that of the stack with no layer, for an unknown cause. So the zero of these shifts is unsure by about that much, and those from the blank were mostly more negative than the measured ones.", "threshold_shift_of_all_cells_V": {"mean": -0.716, "standard_error": 0.081, "cells": 128, "mean_from_the_stack_with_no_layer": -0.451}, "r2SCAN": {"vacuum_step_hafnia_less_silica_eV": -1.734, "slab_gap_eV": 2.362, "highest_filled_state_shares": {"O": 0.94, "Si": 0.04, "Hf": 0.0, "La": 0.02, "Te": 0.0}, "lowest_empty_state_shares": {"O": 0.44, "Si": 0.0, "Hf": 0.04, "La": 0.01, "Te": 0.52}, "threshold_shift_V": 0.338, "largest_force_left_eV_per_angstrom": 0.056, "dopants": {"La": {"effective_coordination_number": 6.06, "oxygen_bond_angstrom": 2.398, "share_of_its_oxygens_on_Si": 0.23, "share_of_its_oxygens_on_Hf": 0.54}, "Te": {"effective_coordination_number": 3.07, "oxygen_bond_angstrom": 1.913, "share_of_its_oxygens_on_Si": 0.28, "share_of_its_oxygens_on_Hf": 0.56}}, "Si_O_Si_bridges": 44, "oxygens_on_one_Si": 8, "O_O_bonds": 0}, "structure_from_the_learned_potentials": {"cell_angstrom": [10.5, 10.5, 30.0], "elements": "O O Si O Si O O O O O Si Si O O O O O O O Si O O Si O O O O O Si O O O O Si O Si O Si O O Si O O O Si O O O Si O Si Si Si Si Si O O O O O O O O O Si Si Si Si O Si O Si O O O Hf O O O O O O O Hf Hf O O O O O Hf Hf O O O O O O Hf Hf O O Hf O Hf O O Hf Hf O Hf Hf O O Hf O Hf O O Hf O O O O O O Hf O Hf O O Hf O O O Hf O Hf Hf O O Hf Hf O O O La O O O O O O Te O Te O O Te Te O Te O Te O O La", "tags": "11101100100001111100010011001010101110101001101101000000001100000111111121221212111222211121221111211111122112211222122221212222112211121122211211111111111111111111111", "positions_angstrom": [[2.13, 3.759, 12.257], [10.195, 4.726, 9.555], [2.425, 0.349, 9.477], [2.556, 7.418, 8.752], [0.365, 1.572, 10.985], [8.34, 1.218, 13.547], [2.048, 0.667, 7.925], [3.734, 3.728, 5.992], [1.553, 9.547, 9.886], [0.396, 8.59, 7.708], [4.088, 7.032, 8.402], [5.14, 9.681, 6.873], [4.251, 5.845, 7.314], [10.404, 0.088, 11.513], [4.689, 9.321, 12.368], [9.929, 9.545, 13.834], [0.076, 7.4, 9.898], [0.75, 5.863, 11.774], [7.866, 5.01, 7.603], [4.957, 4.532, 6.676], [5.914, 10.472, 8.074], [8.334, 10.418, 9.149], [1.022, 4.642, 8.565], [4.654, 8.32, 7.612], [5.545, 1.081, 11.547], [6.251, 9.197, 10.28], [7.579, 8.41, 7.903], [7.849, 2.363, 8.342], [8.562, 2.322, 12.33], [9.134, 9.117, 5.831], [10.177, 2.562, 12.092], [1.551, 3.405, 7.654], [7.218, 4.276, 9.974], [1.189, 8.236, 9.056], [7.184, 9.269, 13.308], [10.138, 6.002, 10.606], [3.387, 6.109, 11.797], [7.139, 3.821, 8.422], [4.57, 3.998, 10.914], [9.204, 5.132, 5.46], [2.138, 5.082, 11.4], [6.347, 9.361, 5.797], [3.873, 10.435, 6.2], [2.156, 4.918, 9.72], [5.594, 9.221, 13.71], [7.524, 7.031, 5.716], [6.164, 5.797, 11.879], [1.947, 1.557, 10.493], [2.306, 0.413, 6.342], [3.903, 10.405, 9.929], [7.704, 5.474, 6.054], [7.001, 9.549, 8.898], [0.225, 5.644, 5.847], [2.143, 3.384, 6.112], [7.676, 8.526, 6.278], [5.615, 3.677, 7.893], [6.231, 4.824, 5.648], [2.024, 1.841, 5.608], [4.887, 6.544, 9.711], [10.143, 1.78, 9.539], [0.423, 7.21, 5.391], [0.58, 5.734, 7.441], [1.295, 9.807, 5.676], [1.266, 4.502, 5.283], [0.193, 8.676, 6.116], [4.766, 5.569, 11.037], [7.466, 4.941, 11.423], [8.556, 1.464, 9.473], [8.681, 6.014, 11.281], [8.414, 10.123, 13.936], [1.79, 8.173, 18.641], [5.14, 10.167, 11.0], [9.144, 6.912, 22.883], [0.31, 0.289, 20.897], [7.394, 9.665, 24.656], [5.647, 8.376, 24.277], [9.13, 7.958, 19.035], [2.148, 4.392, 22.693], [3.821, 8.29, 20.509], [3.898, 1.982, 24.715], [5.703, 0.16, 19.208], [5.974, 5.369, 18.978], [5.605, 2.691, 18.974], [9.15, 3.133, 24.281], [0.396, 0.548, 23.182], [5.652, 4.384, 22.696], [0.4, 1.982, 24.71], [3.548, 2.822, 17.185], [3.592, 7.959, 16.666], [0.372, 3.074, 20.87], [9.145, 8.377, 24.275], [9.136, 9.357, 20.561], [3.891, 9.666, 24.651], [7.395, 7.224, 24.703], [3.782, 0.293, 20.977], [5.949, 8.008, 18.914], [3.913, 5.479, 20.968], [7.429, 5.53, 21.089], [7.396, 5.793, 23.176], [7.301, 1.571, 19.371], [7.43, 8.223, 20.945], [9.168, 5.473, 19.088], [5.624, 9.225, 20.583], [0.159, 9.656, 16.823], [2.122, 9.374, 20.494], [3.893, 7.226, 24.702], [3.896, 4.422, 24.648], [2.201, 4.208, 20.609], [2.192, 9.56, 17.026], [0.392, 9.668, 24.647], [3.894, 5.795, 23.176], [7.469, 6.755, 19.476], [3.967, 2.975, 20.84], [7.4, 1.98, 24.717], [3.897, 0.548, 23.189], [0.398, 4.423, 24.644], [5.63, 4.152, 20.569], [5.65, 9.635, 22.698], [2.147, 6.915, 22.879], [5.65, 3.13, 24.283], [2.149, 1.662, 22.894], [7.567, 0.302, 20.972], [5.646, 6.909, 22.886], [0.421, 8.243, 20.851], [2.144, 9.638, 22.693], [9.148, 4.387, 22.693], [2.149, 3.134, 24.279], [5.649, 1.659, 22.901], [0.44, 1.716, 19.399], [8.978, 0.124, 18.696], [9.147, 1.663, 22.897], [7.398, 0.545, 23.19], [0.377, 5.567, 21.076], [8.167, 9.841, 15.569], [2.188, 2.662, 19.274], [2.145, 8.378, 24.272], [7.336, 3.01, 20.832], [3.912, 1.547, 19.354], [0.395, 5.797, 23.171], [7.401, 4.421, 24.651], [9.14, 9.638, 22.696], [9.106, 4.107, 20.593], [0.331, 6.758, 19.431], [0.396, 7.227, 24.698], [2.124, 0.747, 15.774], [0.561, 2.295, 17.309], [3.956, 6.64, 18.704], [7.831, 3.767, 12.542], [2.037, 0.57, 13.067], [9.091, 2.604, 19.104], [4.311, 5.431, 16.418], [4.071, 0.092, 17.334], [2.058, 0.202, 18.862], [1.924, 2.543, 16.044], [5.37, 10.337, 14.909], [3.364, 7.211, 14.922], [6.934, 1.081, 17.133], [5.127, 7.781, 14.389], [1.042, 9.577, 12.722], [5.814, 10.022, 16.862], [7.992, 1.713, 10.962], [5.06, 3.725, 16.264], [4.353, 3.214, 14.636], [9.277, 0.421, 16.772], [2.164, 8.7, 14.804], [1.885, 5.447, 19.007], [3.866, 2.374, 12.403]]}, "structure_after_r2SCAN": {"cell_angstrom": [10.5, 10.5, 30.0], "elements": "O O Si O Si O O O O O Si Si O O O O O O O Si O O Si O O O O O Si O O O O Si O Si O Si O O Si O O O Si O O O Si O Si Si Si Si Si O O O O O O O O O Si Si Si Si O Si O Si O O O Hf O O O O O O O Hf Hf O O O O O Hf Hf O O O O O O Hf Hf O O Hf O Hf O O Hf Hf O Hf Hf O O Hf O Hf O O Hf O O O O O O Hf O Hf O O Hf O O O Hf O Hf Hf O O Hf Hf O O O La O O O O O O Te O Te O O Te Te O Te O Te O O La", "tags": "11101100100001111100010011001010101110101001101101000000001100000111111121221212111222211121221111211111122112211222122221212222112211121122211211111111111111111111111", "positions_angstrom": [[2.171, 3.783, 12.316], [10.187, 4.725, 9.546], [2.419, 0.352, 9.466], [2.556, 7.418, 8.752], [0.392, 1.613, 10.938], [8.412, 1.41, 13.538], [2.048, 0.667, 7.925], [3.734, 3.728, 5.992], [1.538, 9.557, 9.891], [0.396, 8.59, 7.708], [4.088, 7.032, 8.402], [5.14, 9.681, 6.873], [4.251, 5.845, 7.314], [10.392, 0.158, 11.511], [4.682, 9.457, 12.346], [9.924, 9.676, 13.838], [0.099, 7.397, 9.907], [0.726, 5.825, 11.78], [7.866, 5.01, 7.603], [4.957, 4.532, 6.676], [5.914, 10.472, 8.074], [8.327, 10.419, 9.172], [1.022, 4.642, 8.565], [4.654, 8.32, 7.612], [5.551, 1.154, 11.429], [6.242, 9.207, 10.278], [7.579, 8.41, 7.903], [7.849, 2.363, 8.342], [8.618, 2.446, 12.267], [9.134, 9.117, 5.831], [10.222, 2.668, 11.996], [1.551, 3.405, 7.654], [7.2, 4.312, 9.964], [1.189, 8.236, 9.056], [7.208, 9.475, 13.309], [10.142, 6.003, 10.593], [3.367, 6.148, 11.774], [7.139, 3.821, 8.422], [4.568, 4.036, 10.935], [9.204, 5.132, 5.46], [2.14, 5.084, 11.416], [6.347, 9.361, 5.797], [3.873, 10.435, 6.2], [2.144, 4.9, 9.738], [5.614, 9.516, 13.669], [7.524, 7.031, 5.716], [6.154, 5.85, 11.878], [1.966, 1.59, 10.448], [2.306, 0.413, 6.342], [3.895, 10.387, 9.876], [7.704, 5.474, 6.054], [7.001, 9.549, 8.898], [0.225, 5.644, 5.847], [2.143, 3.384, 6.112], [7.676, 8.526, 6.278], [5.615, 3.677, 7.893], [6.231, 4.824, 5.648], [2.024, 1.841, 5.608], [4.897, 6.561, 9.708], [10.156, 1.778, 9.494], [0.423, 7.21, 5.391], [0.58, 5.734, 7.441], [1.295, 9.807, 5.676], [1.266, 4.502, 5.283], [0.193, 8.676, 6.116], [4.753, 5.61, 11.041], [7.459, 5.021, 11.384], [8.569, 1.468, 9.461], [8.67, 6.088, 11.231], [8.446, 10.319, 13.922], [1.737, 8.791, 18.476], [5.135, 10.223, 10.932], [9.075, 7.518, 22.686], [0.242, 0.897, 20.699], [7.326, 10.27, 24.459], [5.578, 8.981, 24.079], [9.064, 8.573, 18.852], [2.08, 4.998, 22.496], [3.758, 8.914, 20.352], [3.829, 2.588, 24.518], [5.64, 0.746, 18.968], [5.915, 5.962, 18.787], [5.547, 3.281, 18.78], [9.082, 3.739, 24.084], [0.327, 1.154, 22.985], [5.583, 4.989, 22.499], [0.331, 2.588, 24.513], [3.491, 3.417, 17.025], [3.598, 8.545, 16.583], [0.298, 3.677, 20.675], [9.076, 8.982, 24.078], [9.07, 9.952, 20.377], [3.823, 10.272, 24.454], [7.327, 7.83, 24.506], [3.738, 0.908, 20.78], [5.883, 8.613, 18.764], [3.846, 6.078, 20.781], [7.365, 6.13, 20.892], [7.327, 6.398, 22.979], [7.244, 2.176, 19.172], [7.375, 8.818, 20.772], [9.105, 6.08, 18.891], [5.572, 9.845, 20.396], [0.145, 10.289, 16.695], [2.054, 9.989, 20.301], [3.824, 7.832, 24.505], [3.827, 5.027, 24.451], [2.122, 4.813, 20.416], [2.156, 10.154, 16.824], [0.323, 10.273, 24.45], [3.826, 6.401, 22.979], [7.405, 7.362, 19.291], [3.899, 3.583, 20.633], [7.331, 2.586, 24.52], [3.828, 1.154, 22.991], [0.329, 5.028, 24.447], [5.569, 4.746, 20.376], [5.581, 10.24, 22.501], [2.078, 7.52, 22.681], [5.582, 3.736, 24.086], [2.08, 2.268, 22.697], [7.469, 0.894, 20.768], [5.577, 7.514, 22.689], [0.353, 8.846, 20.669], [2.075, 10.244, 22.496], [9.08, 4.993, 22.496], [2.08, 3.74, 24.082], [5.58, 2.265, 22.704], [0.373, 2.326, 19.202], [8.907, 0.731, 18.496], [9.078, 2.268, 22.7], [7.329, 1.151, 22.992], [0.303, 6.174, 20.879], [8.172, 10.2, 15.574], [2.112, 3.276, 19.092], [2.076, 8.984, 24.075], [7.273, 3.604, 20.639], [3.832, 2.158, 19.154], [0.326, 6.403, 22.974], [7.332, 5.026, 24.454], [9.071, 10.243, 22.499], [9.039, 4.713, 20.391], [0.268, 7.373, 19.24], [0.328, 7.832, 24.501], [2.064, 1.393, 15.579], [0.493, 2.929, 17.118], [3.889, 7.256, 18.597], [7.879, 3.872, 12.503], [2.024, 0.671, 12.963], [9.023, 3.214, 18.908], [4.178, 5.994, 16.261], [4.018, 0.717, 17.084], [2.023, 0.825, 18.676], [1.852, 3.176, 15.866], [5.371, 10.76, 14.729], [3.358, 7.653, 14.926], [6.879, 1.664, 16.897], [5.155, 8.146, 14.473], [1.034, 9.669, 12.719], [5.759, 10.599, 16.729], [8.022, 1.771, 10.947], [5.005, 4.302, 16.13], [4.373, 3.733, 14.512], [9.209, 0.977, 16.586], [2.096, 9.143, 14.8], [1.809, 6.05, 18.82], [3.921, 2.418, 12.436]]}, "run_times": ["melt and quench of 2 cells with the learned potential PET-MAD, 64 runs (167 atoms): 2,096 to 5,328 s each on 4 vCPUs (AMD EPYC, Intel Xeon).", "r²SCAN relaxation, 128 runs (167 atoms): 142 to 1,165 s each on 16 vCPUs (AMD EPYC, Intel Xeon).", "HSE06 single point, 4 runs (167 atoms): 651 to 1,505 s each on 16 vCPUs (AMD EPYC, Intel Xeon)."]}